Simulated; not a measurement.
{"formula": "Na2CdGe2S6", "space_group": "Cc", "property": "relaxed structure and ground state", "method": {"name": "r²SCAN+rVV10", "program": "dft", "in_general": "The crystal is relaxed with density functional theory in a plane-wave PAW code, using r²SCAN+rVV10, with spin. That is r²SCAN, a meta-GGA functional, with the nonlocal rVV10 term for dispersion forces. DFT starts from a learned potential's guess (PET-MAD or PET-OMat) where that lies near the starting structure, and from the starting structure too where the guess goes far. A few collinear magnetic orders are tried wherever a moment survives, and the relaxation keeps the starting symmetry unless such an order lowers it. All this is at 0 K, for perfectly ordered crystals, without zero-point energy, spin–orbit coupling or a Hubbard U."}, "values": {"volume_Å3_per_atom": 23.74, "density_g_per_cm3": 3.15, "formation_energy_eV_per_atom": -0.811, "cohesive_energy_eV_per_atom": 3.55, "band_gap_eV": 2.78, "least_direct_gap_eV": 2.78, "magnetic_order": "none"}, "structure": {"cell": {"a": 7.239, "b": 12.622, "c": 11.56, "beta": 98.57}, "sites": [["Na", "4a", 0, 0.007, 0], ["Na", "4a", 0.1112, 0.302, 0.6352], ["Cd", "4a", 0.172, 0.2511, 0.2903], ["Ge", "4a", 0.0472, 0.639, 0.5116], ["Ge", "4a", 0.3568, 0.024, 0.7642], ["S", "4a", 0.0942, 0.0563, 0.275], ["S", "4a", 0.1184, 0.4339, 0.8458], ["S", "4a", 0.3118, 0.3428, 0.1277], ["S", "4a", 0.3479, 0.1874, 0.8177], ["S", "4a", 0.3769, 0.2825, 0.4854], ["S", "4a", 0.3914, -0.0008, 0.5741]], "relaxed_in": "r²SCAN+rVV10", "starting_structure": "a measured one from the Crystallography Open Database", "before_relaxation": {"space_group": "Cc", "cell": {"a": 7.312, "b": 12.672, "c": 11.528, "beta": 98.87}, "sites": [["Na", "4a", 0, 0.0115, 0], ["Na", "4a", 0.1003, 0.3, 0.6318], ["Cd", "4a", 0.1667, 0.2487, 0.2923], ["Ge", "4a", 0.0409, 0.6372, 0.5148], ["Ge", "4a", 0.3569, 0.0246, 0.7662], ["S", "4a", 0.0958, 0.0547, 0.2756], ["S", "4a", 0.1126, 0.4341, 0.8487], ["S", "4a", 0.3017, 0.3436, 0.1314], ["S", "4a", 0.3496, 0.1869, 0.8219], ["S", "4a", 0.3713, 0.2794, 0.4874], ["S", "4a", 0.3872, 0.0006, 0.5772]]}}, "measured": ["Measured at an unlisted temperature: a = 7.312 Å, b = 12.672 Å, c = 11.528 Å and β = 98.87° (Li et al., Dalton Transactions, 2017; COD 7041835). The relaxed volume is 1.0% smaller. In the measured cell, the relaxed fractional coordinates put every atom within 0.08 Å of its measured place."], "notes_on_the_results": {"notes": ["Relaxed Na₂CdGe₂S₆: space group Cc, 22 atoms in the primitive cell, 23.74 Å³ per atom, 3.15 g/cm³", "Neighbours: Na1 has 6 S at 2.80 to 3.21 Å. Na2 has 5 S at 2.78 to 2.98 Å. Cd has 4 S (1 at 2.52 and 3 at 2.54 Å) [CdS₄ tetrahedron, angles 96 to 120°]. Ge1 and Ge2 have 4 S at 2.16 to 2.29 Å [GeS₄ tetrahedron, angles 97 to 115°]. S1 and S3 have 1 Ge at 2.17 to 2.18 Å, 1 Cd at 2.52 to 2.54 Å and 2 Na at 2.83 to 3.21 Å. S2 and S6 have 2 Ge at 2.25 to 2.29 Å (106 to 109° apart) and 2 Na at 2.84 to 3.19 Å. S4 has 1 Ge at 2.16 Å, 1 Cd at 2.54 Å (Ge–S–Cd 101°) and 1 Na at 2.90 Å. S5 has 1 Ge at 2.19 Å, 1 Cd at 2.54 Å and 2 Na at 2.78 and 2.80 Å. The shortest Cd–Ge distance is 3.50 Å, Ge–Ge 3.62 Å, Na–Ge 3.71 Å and Na–Cd 3.93 Å.", "Formation energy: −0.811 eV per atom, from bcc Na (space group Im-3m), hcp Cd (space group P6_3/mmc), Ge (space group Fd-3m) and orthorhombic S₈ (space group Fddd).", "Magnetism: no moments survive from a start with parallel spins.", "Band gap (r²SCAN+rVV10): 2.78 eV, direct, at Γ."]}, "run_times": {"this_calculation": ["The learned potential PET-MAD, first guess at the structure, which DFT may not use (22 atoms): 12 s on 4 vCPUs (AMD EPYC).", "r²SCAN+rVV10 single point, 2 runs (22 atoms): 10 s (24 k-points, spin-polarised) and 17 s (75 k-points) on 16 vCPUs (AMD EPYC).", "r²SCAN+rVV10 relaxation (22 atoms, 24 k-points, 7 steps): 21 s on 16 vCPUs (AMD EPYC).", "r²SCAN+rVV10 single point with band energies, 2 runs (22 atoms, 24 k-points): 12 s (bands at 5 k-points) and 26 s (bands at 67 k-points) on 16 vCPUs.", "Together these used 24 vCPU-minutes."]}}